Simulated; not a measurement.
{"formula": "Li3Sb11S18", "space_group": "P1", "property": "Mössbauer parameters", "of": {"nucleus": "121Sb"}, "method": {"name": "r²SCAN+rVV10", "program": "dft", "known_error": "In our tests its isomer shifts missed 16 measured ones by 0.5 mm/s on average, and its quadrupole couplings missed 83 measured ones of various elements, three of them Sb's, by 10% in the median."}, "notes": ["The parameters are for atoms at rest. Velocities are for the γ ray of 37.13 keV. The coupling is eQVzz, for the ground level's tabulated quadrupole moment Q of −543 mb (Stone, IAEA, INDC(NDS)-0833, 2021). A site's number counts its element's sites in the structure's order.", "The isomer shift is against InSb, from the density at the nucleus by a straight line that is fitted to the measured shifts of 16 sites. In our tests that line put InSb itself at +0.47 mm/s, and not at zero. How well it ranks similar crystals hasn't been tested.", "Spin–orbit coupling is left out, which can move the gradients at and beside Sb. In our tests it moved some heavy elements' by next to nothing, and Bi's in Bi₂Se₃ by over half.", "The remaining notes are on the crystal's structure and ground state.", "The gap in r²SCAN+rVV10 is typically 20 to 30% too narrow, by our tests."], "structure": {"cell": {"a": 6.736, "b": 8.086, "c": 15.39, "alpha": 105.33, "beta": 91.03, "gamma": 107.89}, "sites": [["Li", "1a", 0, 0, 0], ["Li", "1a", 0.0139, 0.4531, 0.0026], ["Li", "1a", 0.885, 0.7786, 0.6982], ["Sb", "1a", 0.1183, 0.6436, 0.3146], ["Sb", "1a", 0.1352, 0.1169, 0.3123], ["Sb", "1a", 0.293, 0.0791, 0.5755], ["Sb", "1a", 0.3006, 0.5617, 0.5869], ["Sb", "1a", 0.4607, 0.8832, 0.1266], ["Sb", "1a", 0.5059, 0.3884, 0.1074], ["Sb", "1a", 0.515, 0.5534, 0.8926], ["Sb", "1a", 0.5404, 0.0271, 0.8816], ["Sb", "1a", 0.7052, 0.351, 0.4234], ["Sb", "1a", 0.7083, 0.839, 0.4638], ["Sb", "1a", 0.8967, 0.2664, 0.6987], ["S", "1a", 0.0201, 0.1717, 0.5082], ["S", "1a", 0.1384, 0.5882, 0.7346], ["S", "1a", 0.1539, 0.1115, 0.7261], ["S", "1a", 0.2014, 0.0579, 0.1475], ["S", "1a", 0.2102, 0.5923, 0.155], ["S", "1a", 0.2734, 0.2606, 0.967], ["S", "1a", 0.286, 0.7454, 0.9686], ["S", "1a", 0.437, 0.0274, 0.3556], ["S", "1a", 0.4532, 0.4945, 0.3892], ["S", "1a", 0.5469, 0.4087, 0.6209], ["S", "1a", 0.5779, 0.8643, 0.635], ["S", "1a", 0.7132, 0.1631, 0.0393], ["S", "1a", 0.7259, 0.6417, 0.041], ["S", "1a", 0.7814, 0.8325, 0.8574], ["S", "1a", 0.801, 0.3165, 0.8558], ["S", "1a", 0.8484, 0.3386, 0.2706], ["S", "1a", 0.8623, 0.7995, 0.2881], ["S", "1a", 0.9664, 0.7137, 0.5091]], "relaxed_in": "r²SCAN+rVV10", "starting_structure": "a calculated one from the Alexandria database"}, "values": {"sites": {"Sb1": {"isomer_shift_mm_per_s": -5.37, "quadrupole_coupling_mm_per_s": 8.37, "Vzz_1e21_V_per_m2": -19.1, "asymmetry": 0.18, "Vzz_axis": "at 51° to its shortest bond (to S)"}, "Sb2": {"isomer_shift_mm_per_s": -6.5, "quadrupole_coupling_mm_per_s": 6.71, "Vzz_1e21_V_per_m2": -15.3, "asymmetry": 0.15, "Vzz_axis": "at 44° to its shortest bond (to S)"}, "Sb3": {"isomer_shift_mm_per_s": -5.75, "quadrupole_coupling_mm_per_s": 8.66, "Vzz_1e21_V_per_m2": -19.7, "asymmetry": 0.2, "Vzz_axis": "at 45° to its shortest bond (to S)"}, "Sb4": {"isomer_shift_mm_per_s": -5.36, "quadrupole_coupling_mm_per_s": 7.84, "Vzz_1e21_V_per_m2": -17.9, "asymmetry": 0.16, "Vzz_axis": "at 49° to its shortest bond (to S)"}, "Sb5": {"isomer_shift_mm_per_s": -5.82, "quadrupole_coupling_mm_per_s": 10.11, "Vzz_1e21_V_per_m2": -23.1, "asymmetry": 0.16, "Vzz_axis": "at 30° to its shortest bond (to S)"}, "Sb6": {"isomer_shift_mm_per_s": -6.0, "quadrupole_coupling_mm_per_s": 13.1, "Vzz_1e21_V_per_m2": -29.9, "asymmetry": 0.19, "Vzz_axis": "at 16° to its shortest bond (to S)"}, "Sb7": {"isomer_shift_mm_per_s": -6.15, "quadrupole_coupling_mm_per_s": 9.75, "Vzz_1e21_V_per_m2": -22.2, "asymmetry": 0.19, "Vzz_axis": "at 25° to its shortest bond (to S)"}, "Sb8": {"isomer_shift_mm_per_s": -5.71, "quadrupole_coupling_mm_per_s": 10.02, "Vzz_1e21_V_per_m2": -22.9, "asymmetry": 0.38, "Vzz_axis": "at 30° to its shortest bond (to S)"}, "Sb9": {"isomer_shift_mm_per_s": -5.75, "quadrupole_coupling_mm_per_s": 8.69, "Vzz_1e21_V_per_m2": -19.8, "asymmetry": 0.19, "Vzz_axis": "at 28° to its shortest bond (to S)"}, "Sb10": {"isomer_shift_mm_per_s": -6.38, "quadrupole_coupling_mm_per_s": 9.83, "Vzz_1e21_V_per_m2": -22.4, "asymmetry": 0.26, "Vzz_axis": "towards a neighbouring S"}, "Sb11": {"isomer_shift_mm_per_s": -5.26, "quadrupole_coupling_mm_per_s": 8.07, "Vzz_1e21_V_per_m2": -18.4, "asymmetry": 0.12, "Vzz_axis": "at 57° to its shortest bond (to S)"}}, "mean_isomer_shift_mm_per_s": -5.82}, "ground_state": {"method": "r²SCAN+rVV10", "program": "dft", "energy_above_hull_meV_per_atom": 3, "magnetic_order": "none"}, "notes_on_the_results": {"notes": ["By Löwdin's projections, Sb5's valence shell holds 1.86 s and 2.36 p electrons, of which the p orbital along the axis of Vzz holds 0.91 electrons, and the two across it 0.73 each on average; Sb6's valence shell holds 1.85 s and 2.37 p electrons, of which the p orbital along the axis of Vzz holds 0.92 electrons, and the two across it 0.72 each on average; Sb8's valence shell holds 1.85 s and 2.36 p electrons, of which the p orbital along the axis of Vzz holds 0.91 electrons, and the two across it 0.73 each on average. These counts move charge from anions to cations, so they compare only between sites with like neighbours, and to about 0.03 electron. In our tests an imbalance of under 0.2 electron followed the gradient poorly. In a few test crystals an s electron was worth about −19 mm/s of shift, and a p electron +1."]}, "run_times": {"this_property": ["r²SCAN+rVV10 single point with electric field gradients (32 atoms, 60 k-points): 31 s on 16 vCPUs (AMD EPYC).", "r²SCAN+rVV10 single point (32 atoms, 60 k-points): 45 s on 16 vCPUs (AMD EPYC).", "Together these used 20 vCPU-minutes."]}}